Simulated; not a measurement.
{"formula": "RuHCl5", "space_group": "C2/c", "property": "magnetic ground state among collinear orders", "method": {"name": "r²SCAN+rVV10", "program": "dft", "known_error": "On insulators without a U in our tests, it told rightly whether a magnet has a net moment or is an antiferromagnet in 124 of 135, missed measured ordered moments by 0.4 μB on average, and gave an order to 9 of 22 that really have none. Its competing phases and elements may have used any of our builds. Put on one zero, their energies agreed within 0.13 meV per atom in nine of ten, but about one magnetic run in fifty ended in another state."}, "notes": ["The moments are spins alone, and a site's is that within a sphere whose radius is about 0.4 of its atom's shortest bond. That holds only a third to three quarters of a 4d or 5d ion's spin.", "A label such as Cl3 counts that element's sites, in the structure's order.", "Without a U, the gap in r²SCAN+rVV10 of a compound with moments on an open d shell can be several times too narrow."], "caution": "Some of these results are doubtful; see the notes after them.", "values": {"magnetic_order": "antiferromagnetic", "kind_of_order_is_decided_in_this_method": true, "net_moment_μB_per_formula_unit": 0.0, "site_moments_μB": {"Ru": [1.16, -1.16], "Cl3": [0.19, -0.19]}, "list_of_orders": [{"order": "the ground state's order (spins opposed in none of the Ru–Ru pairs at 4.23 Å, none at 6.45 Å and all at 6.62 Å)", "energy_meV_per_magnetic_atom": -11.3}, {"order": "spins opposed in all of the Ru–Ru pairs at 4.23 Å, none at 6.45 Å and none at 6.62 Å", "energy_meV_per_magnetic_atom": -11.1}, {"order": "spins opposed in half of the Ru–Ru pairs at 4.23 Å, none at 6.45 Å and half at 6.62 Å", "energy_meV_per_magnetic_atom": -11.1}, {"order": "spins opposed in all of the Ru–Ru pairs at 4.23 Å, all at 6.45 Å and half at 6.62 Å", "energy_meV_per_magnetic_atom": -9.0}, {"order": "parallel spins", "energy_meV_per_magnetic_atom": 0}]}, "structure": {"cell": {"a": 11.66, "b": 6.439, "c": 8.46, "beta": 112.28}, "sites": [["Ru", "4a", 0, 0, 0], ["H", "4e", 0, 0.3237, 0.25], ["Cl", "4e", 0, 0.8284, 0.25], ["Cl", "8f", 0.0849, 0.3127, 0.4419], ["Cl", "8f", 0.1934, 0.1184, 0.1413]], "relaxed_in": "r²SCAN+rVV10", "starting_structure": "a calculated one from the Alexandria database"}, "ground_state": {"method": "r²SCAN+rVV10", "program": "dft", "energy_above_hull_meV_per_atom": 30}, "notes_on_the_results": {"notes": ["By their coarse meshes of k-points, the list's energies can be several meV off.", "Spins are parallel out to 6.44 Å, and opposed in all of the Ru–Ru pairs at 6.60 Å and in all at 6.66 Å. The spins form alternating (100) layers, 5.4 Å apart.", "This is the lowest state found from 14 collinear starts. The list's distances and energies, per Ru, are from rougher runs with fewer k-points, on the structure relaxed from parallel spins. With the two compared states relaxed and with the full k-points, this state lies 11.3 meV per Ru below parallel spins. The list leaves out further states, from −8.1 up.", "The ground state leaves out spin–orbit coupling, which is strong on Ru, and can change or remove the moments, and with them the order and any gap."]}}